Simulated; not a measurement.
{"formula": "Na3As", "space_group": "Fm-3m", "property": "orbital make-up of the electronic states", "method": {"name": "r²SCAN, with Löwdin's projections of the states", "program": "our DFT code", "known_error": "In our tests on 61 crystals, our DFT code and VASP agreed within 0.05 eV on a centre and 1 point on a share nine times in ten, but another choice of orbitals often changes a share by 10 to 60% of itself, and typically moves a centre by 0.1 eV, or by 0.3 for an early metal's d and 0.7 for a metal's p."}, "notes": ["Our DFT code projects the states on free atoms' orbitals, made orthogonal by Löwdin's method, and our own script averages over energy, so counts and shares are approximate.", "A shell's centre is the mean energy of the middle 80% of its filled states, over all its element's atoms, and its marks are the means around their 10% and 90% points. Its count includes its share of the bonds, so a formally empty shell has one too.", "Energies are from the valence-band top, and states are counted down to −17 eV. A shell may have gaps between its marks, so its centre is a mean and needn't be a level. Weight in a distant band can pull a mark far out, and the centre too.", "The shares of the highest filled and the lowest empty state are means over any states that are degenerate with them. Those within 0.3 eV can differ, since a flatter band nearby can outweigh that state.", "The remaining notes are on the crystal's structure and ground state.", "A real form can lie above another if it is made at high pressure or temperature. DFT can also misrank two forms, as r²SCAN puts rutile above anatase, and hcp Co above bcc."], "caution": "Some of these results are doubtful; see the notes after them.", "structure": {"cell": {"a": 7.075}, "sites": [["Na", "4a", 0, 0, 0], ["Na", "8c", 0.25, 0.25, 0.25], ["As", "4b", 0.5, 0.5, 0.5]], "relaxed_in": "r²SCAN", "starting_structure": "a calculated one from the Materials Project"}, "values": {"filled_shells": {"As 4s": {"electrons_per_atom": 1.8, "centre_eV": -9.08, "lower_mark_eV": -9.3, "upper_mark_eV": -8.2}, "As 4p": {"electrons_per_atom": 4.8, "centre_eV": -0.96, "lower_mark_eV": -2.1, "upper_mark_eV": -0.2}}, "shares_within_0.3_eV_of_the_valence_band_top_percent": {"As 4p": 96, "the rest": 4}, "shares_within_0.3_eV_of_the_conduction_band_bottom_percent": {"As 4s": 31, "As 4p": 12, "the rest": 56}, "shares_of_the_highest_filled_state_percent": {"As 4p": 97, "the rest": 3}, "shares_of_the_lowest_empty_state_percent": {"As 4s": 36, "the rest": 64}}, "ground_state": {"method": "r²SCAN", "program": "our DFT code", "energy_above_hull_meV_per_atom": 43, "magnetic_order": "none"}, "notes_on_the_results": {"notes": ["At the conduction-band bottom the band is so light that few k-points lie near it, so the shares within 0.3 eV of it may be off by 10 points.", "The rest of the states lies in shells that aren't named, such as most elements' outer s, or in no orbital, as between the atoms. At the conduction-band bottom it is so large that the named shells are a poor description. Most metals' empty p shells aren't projected on, so their neighbours' counts and shares take in part of that weight.", "The remaining notes are on the crystal's structure and ground state.", "The crystal lies 43 meV per atom above another structure of this formula, one from the Materials Project in space group P6_3cm.", "At its size, the gap in r²SCAN is typically 20 to 40% too narrow, by our tests, and can be under half the real one."]}, "run_times": {"this_property": ["Our DFT code, r²SCAN single point with density of states (4 atoms, 7×7×7 k-mesh, 14×14×14 k-mesh for the density of states): 7 s on 4 vCPUs (AMD EPYC)."]}}